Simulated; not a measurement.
{"formula": "C4H11BBrF4N", "space_group": "P2_1/m", "property": "spin–orbit splittings at the band edges", "method": {"name": "r²SCAN with spin–orbit coupling", "program": "dft", "known_error": "In our tests on 11 semiconductors with no atom heavier than tellurium, r²SCAN's split-off energies were typically 5% under the measured ones (in Carrier and Wei, arXiv:cond-mat/0403409), while its gaps are usually too narrow, and its spin splittings have had only one test against measurement (Sakano et al., arXiv:1205.3005)."}, "notes": ["The bands, and so the gap, were made self-consistent with spin–orbit coupling, with no atom moved.", "The crystal has an inversion, which with time reversal keeps every level twofold, so no band's spins are split.", "Coordinates of k are in the reciprocal axes of the conventional cell.", "The remaining notes are on the crystal's structure and ground state.", "In a crystal of molecules, the gap in r²SCAN+rVV10 was typically 35 to 45% narrower than by G₀W₀ in our tests."], "caution": "Some of these results are doubtful; see the notes after them.", "structure": {"cell": {"a": 5.802, "b": 7.572, "c": 9.292, "beta": 104.76}, "sites": [["C", "2e", 0.1435, 0.25, 0.3866], ["C", "2e", 0.2171, 0.25, 0.1435], ["C", "4f", 0.1272, 0.5881, 0.8198], ["H", "2e", 0.134, 0.25, 0.0248], ["H", "4f", 0.0127, 0.0273, 0.7945], ["H", "4f", 0.2105, 0.5971, 0.9384], ["H", "4f", 0.2505, 0.1308, 0.4127], ["H", "4f", 0.2604, 0.5837, 0.7564], ["H", "4f", 0.3238, 0.1316, 0.176], ["B", "2e", 0.5525, 0.25, 0.7586], ["N", "2e", 0.0223, 0.25, 0.2234], ["Br", "2e", 0.9193, 0.25, 0.5088], ["F", "2e", 0.4078, 0.25, 0.8578], ["F", "2e", 0.7936, 0.25, 0.8415], ["F", "4f", 0.4883, 0.5986, 0.3311]], "relaxed_in": "r²SCAN+rVV10", "starting_structure": "a measured one from the Crystallography Open Database"}, "values": {"r²SCAN_gap_without_the_coupling_eV": 5.62, "r²SCAN_gap_with_the_coupling_eV": 5.59, "valence_top_at": "Γ", "conduction_bottom_at": "near k = (0.48, 0.02, −0.42)", "valence_spin_splitting_meV": 0, "valence_spin_splitting_coefficient_α_eV_Å": 0, "conduction_spin_splitting_meV": 0, "conduction_spin_splitting_coefficient_α_eV_Å": 0}, "ground_state": {"method": "r²SCAN+rVV10", "program": "dft", "energy_above_hull_meV_per_atom": 107, "magnetic_order": "none"}, "notes_on_the_results": {"notes": ["Without the coupling, the valence edge at Γ has three levels within 584 meV. With it, the second pair of levels there lies 467 meV lower than the first, and the third 739 meV lower. The closest fit to one threefold level has a split-off energy of 338 meV. That doesn't count as a value, since levels so far apart may be unrelated, and fit by chance.", "Without the coupling, the conduction edge isn't a threefold level that lies clear of the other bands, so it gets no split-off energy.", "The remaining notes are on the crystal's structure and ground state.", "Its volume ends 6% smaller than in the measured structure from which it began. The calculation leaves out thermal and zero-point expansion."]}, "run_times": {"this_property": ["r²SCAN single point (44 atoms, 24 k-points): 10 s on 4 vCPUs (AMD EPYC).", "r²SCAN single point (44 atoms, 112 k-points): 17 s on 16 vCPUs (Intel Xeon).", "r²SCAN single point with band energies, 2 runs (44 atoms, 24 k-points): 6 s (bands at 10 k-points) and 30 s (bands at 77 k-points) on 16 vCPUs (Intel Xeon).", "r²SCAN+SOC single point with band energies (44 atoms, 24 k-points, with a search for the band edges over many further k-points): 21 s on 16 vCPUs (AMD EPYC).", "Together these used 20 vCPU-minutes."]}}